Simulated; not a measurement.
{"material": "BaTiSe3", "space_group": "P6_3/mmc (194)", "method": "Plane-wave PAW DFT in our DFT code, on a perfect, fully ordered crystal, which may really be disordered, or stable only at another pressure or temperature. The main method, r²SCAN, relaxed it at 0 K within its space group, and searched its primitive cell for a lower electronic or magnetic state. Its Fermi surface is in r²SCAN, PBEsol, LAK (the meta-GGA of Lebeda, Aschebrock and Kümmel), HSE06 and r²SCAN with spin–orbit coupling, all from that structure and any moments, with no further search. Spin–orbit coupling is left out unless it's named. The interpolated bands were cut into sheets at a row of energies, for a thermal mean at 295 K, and Chambers's formula was summed over the electrons' semiclassical orbits on them, without magnetic breakdown. Except in any section on phonons, the scattering isn't calculated. Every state is assumed to have either the same mean free path λ or the same relaxation time, whose size then cancels from the weak-field Hall coefficient. In r²SCAN, PBEsol, LAK and HSE06 the sheets are the program's coarser ones, since the run with the usual ones failed. The Hall tensors for assumed scattering in r²SCAN, PBEsol, LAK and HSE06, at 295 K, and any bands' parts of them, come instead from further runs, in which our own code summed the weak-field limit of Chambers's formula over the sheets' triangles, with no orbits. Those sheets were cut at the usual accuracy, though in PBEsol and HSE06 without the program's optional refinement.", "definitions": "The Hall tensor R is that of E = (R B) × J, and is negative for electrons. Its mean is a third of its trace. The Hall density is 1/|eR|, from that mean, and counts the carriers only for a single round pocket. ρλ is the resistivity times an equal path, and its mean is that of the mean conductivity. The Hall mobility is the size of the mean R over the mean resistivity, so in an anisotropic metal it mixes directions. It's left out where the anisotropy is extreme, or puts it above the mobility for every choice of axes. The ballistic conductance is per area of the named plane. x lies along a, y in the plane of a and b, and z at right angles to both.", "tests": "Our tests, as shares of a Hall tensor's largest component (or of 0.5e-10 m³/C, if that is more), for assumed scattering: in the main method, finer meshes and sheets moved about 4,000 metals' tensors at 0 K by a median 0.3%, about one in 100 by over 10%, and the worst by 56%. Our own sum over the triangles stands in for the orbits where the usual sheets failed, where ρλ differs over tenfold between directions, or where the tensors at 0 and 295 K lie very far apart. In PBEsol, VASP with BoltzTraP2 repeated 131 cells of up to 8 atoms within a median 2.5% for equal paths and 5% for equal times, though a tenth were over about 20% off, and the worst 73%. The finer settings moved the mean transverse magnetoresistance at 100 T nm by a median 0.3% of itself and up to 20%, where it's over 0.001%. HSE06's k-mesh is twice as coarse as the others', and neither it nor the phonons' meshes were tested.", "lab_check": "Our Hall coefficients missed their lab check, which was fixed beforehand for equal paths. In 15 nonmagnetic compounds at room temperature, two of them silicides and none an aluminide, the main method's differed from the measured ones by a median 59%, with one sign wrong, and 5 of 14 elements' signs were wrong too. For equal times the compounds' differed by 57%, with no sign wrong. With the phonons' own scattering they differed by 39%, with no sign wrong, in the 14 that gave a value. Most of the measurements are of films or were read off figures, and three doubtful ones were left out. Other studies of three of our worst misses, which we looked for only afterwards, differ from those used by up to tenfold and lie nearer to ours, so these figures may overstate our errors up to twofold.", "series": ["Crystals in P6_3/mmc with 2 Ba, 6 Se and 2 X in the primitive cell: Hall coefficients"], "doubts": ["Dispersion may matter to its structure, and was left out, so any weakly bound layers or chains may lie too far apart.", "Some of these results are doubtful; see the notes after them."], "with_the_phonons'_scattering": "Its phonons weren't calculated, so its stability is unchecked too.", "Hall_coefficient_at_295_K_for_assumed_scattering_1e-10_m3_C": {"r²SCAN": {"equal_mean_free_paths": {"field along a": -44.8, "field along c": 119.0, "mean": 9.79}, "equal_relaxation_times": {"field along a": -14.1, "field along c": 123.0, "mean": 31.7}}, "PBEsol": {"equal_mean_free_paths": {"field along a": 3.74, "field along c": 106.0, "mean": 37.9}, "equal_relaxation_times": {"field along a": 4.61, "field along c": 100.0, "mean": 36.5}}, "LAK": {"equal_mean_free_paths": {"field along a": -76.9, "field along c": 129.0, "mean": -8.39}, "equal_relaxation_times": {"field along a": -8.29, "field along c": 142.0, "mean": 41.7}}, "HSE06": {"equal_mean_free_paths": {"field along a": -116.0, "field along c": 215.0, "mean": -5.67}, "equal_relaxation_times": {"field along a": -131.0, "field along c": 80.5, "mean": -60.5}}, "r²SCAN with spin–orbit coupling": {"equal_mean_free_paths": {"field along a": -62.9, "field along c": 201.0, "mean": 24.9}, "equal_relaxation_times": {"field along a": -45.4, "field along c": 188.0, "mean": 32.3}}}, "its_mean_for_equal_paths": {"sign": "The methods disagree on its sign.", "range_across_methods_1e-10_m3_C": 46.3, "as_percent_of_their_mean_size": 270.0, "equal_times_give_the_opposite_sign_in": ["LAK"]}, "from_that_mean": {"PBEsol": {"sign": "as of holes", "Hall_density_1e22_per_cm3": 0.165, "Hall_density_per_atom": 0.0433, "Hall_mobility_for_each_nm_of_path_cm2_V_s": 6.78}, "r²SCAN with spin–orbit coupling": {"sign": "as of holes", "Hall_density_1e22_per_cm3": 0.251, "Hall_density_per_atom": 0.0658, "Hall_mobility_for_each_nm_of_path_cm2_V_s": 2.3}}, "by_band_in_r²SCAN_for_equal_paths": {"about": "The bands near the Fermi level, upwards in energy, but for those with next to no part. Two that a screw axis sticks together on a face of the zone count as one.", "bands": [{"percent_of_the_conductivity": 0.5, "part_of_the_mean_Hall_coefficient_1e-10_m3_C": 3.4}, {"percent_of_the_conductivity": 43.2, "part_of_the_mean_Hall_coefficient_1e-10_m3_C": 56.9}, {"percent_of_the_conductivity": 56.3, "part_of_the_mean_Hall_coefficient_1e-10_m3_C": -50.5}]}, "magnetoresistance": {"about": "The rise of the resistivity in a field, in % and to no finer than 0.001, for equal paths. It depends only on the field times the path. A mean is over fields and currents along x, y and z. These values have no lab check.", "transverse_mean": {"r²SCAN": {"100 T nm": 5.6, "1000 T nm": 120.0}, "PBEsol": {"100 T nm": 3.9, "1000 T nm": 60.0}, "LAK": {"100 T nm": 6.5, "1000 T nm": 140.0}, "HSE06": {"100 T nm": 7.1, "1000 T nm": 200.0}, "r²SCAN with spin–orbit coupling": {"100 T nm": 3.0, "1000 T nm": 72.0}}, "longitudinal_mean": {"r²SCAN": {"100 T nm": 2.6, "1000 T nm": 33.0}, "PBEsol": {"100 T nm": 1.6, "1000 T nm": 17.0}, "LAK": {"100 T nm": 3.1, "1000 T nm": 36.0}, "HSE06": {"100 T nm": 3.1, "1000 T nm": 24.0}, "r²SCAN with spin–orbit coupling": {"100 T nm": 0.81, "1000 T nm": 11.0}}, "in_r²SCAN_at_100_T_nm": {"field along x": {"current along x": 3.6, "current along y": 8.6, "current along z": 5.9}, "field along y": {"current along x": 8.5, "current along y": 3.7, "current along z": 5.9}, "field along z": {"current along x": 2.4, "current along y": 2.4, "current along z": 0.4}}}, "Fermi_surface": {"r²SCAN": {"rho_lambda_1e-16_ohm_m2": {"along a": 164.0, "along c": 60.2, "mean": 104.0}, "mean_speed_1e5_m_s": 3.09, "ballistic_conductance_1e15_S_m2": {"(0001)": 0.0997, "(10-10)": 0.0525, "(11-20)": 0.0528, "(10-11)": 0.0828}}, "PBEsol": {"rho_lambda_1e-16_ohm_m2": {"along a": 99.0, "along c": 29.9, "mean": 55.9}, "mean_speed_1e5_m_s": 3.55, "ballistic_conductance_1e15_S_m2": {"(0001)": 0.192, "(10-10)": 0.0858, "(11-20)": 0.0868, "(10-11)": 0.16}}, "LAK": {"rho_lambda_1e-16_ohm_m2": {"along a": 229.0, "along c": 115.0, "mean": 172.0}, "mean_speed_1e5_m_s": 2.8, "ballistic_conductance_1e15_S_m2": {"(0001)": 0.0556, "(10-10)": 0.0364, "(11-20)": 0.0366, "(10-11)": 0.0476}}, "HSE06": {"rho_lambda_1e-16_ohm_m2": {"along a": 424.0, "along c": 351.0, "mean": 397.0}, "mean_speed_1e5_m_s": 3.08, "ballistic_conductance_1e15_S_m2": {"(0001)": 0.0208, "(10-10)": 0.0183, "(11-20)": 0.0186, "(10-11)": 0.0191}}, "r²SCAN with spin–orbit coupling": {"rho_lambda_1e-16_ohm_m2": {"along a": 169.0, "along c": 63.0, "mean": 108.0}, "mean_speed_1e5_m_s": 2.79, "ballistic_conductance_1e15_S_m2": {"(0001)": 0.0946, "(10-10)": 0.0495, "(11-20)": 0.0498, "(10-11)": 0.0799}}}, "at_0_K": {"Hall_coefficient_1e-10_m3_C": {"r²SCAN": {"equal_mean_free_paths": {"field along a": -70.2, "field along c": 87.4, "mean": -17.7}, "equal_relaxation_times": {"field along a": -30.0, "field along c": 113.0, "mean": 17.6}}, "PBEsol": {"equal_mean_free_paths": {"field along a": 1.0, "field along c": 145.0, "mean": 49.0}, "equal_relaxation_times": {"field along a": 3.87, "field along c": 126.0, "mean": 44.6}}, "LAK": {"equal_mean_free_paths": {"field along a": -97.8, "field along c": 123.0, "mean": -24.2}, "equal_relaxation_times": {"field along a": -5.85, "field along c": 139.0, "mean": 42.4}}, "HSE06": {"equal_mean_free_paths": {"field along a": -125.0, "field along c": 225.0, "mean": -8.45}, "equal_relaxation_times": {"field along a": -174.0, "field along c": 59.9, "mean": -96.1}}, "r²SCAN with spin–orbit coupling": {"equal_mean_free_paths": {"field along a": -81.3, "field along c": 212.0, "mean": 16.4}, "equal_relaxation_times": {"field along a": -75.7, "field along c": 199.0, "mean": 16.0}}}, "largest_change_of_a_component_with_finer_meshes_and_sheets_in_r²SCAN": {"equal_mean_free_paths": {"1e-10_m3_C": 1.0, "percent_of_the_largest_component": 1.2}, "equal_relaxation_times": {"1e-10_m3_C": 0.7, "percent_of_the_largest_component": 0.6}}}, "copper_calculated_likewise": {"Hall_coefficient_at_295_K_1e-10_m3_C": {"with_the_phonons'_scattering": {"r²SCAN": -0.399, "PBEsol": -0.389, "RPBE": -0.477}, "equal_mean_free_paths": {"r²SCAN": -0.357, "PBEsol": -0.358, "LAK": -0.35, "HSE06": -0.375}, "equal_relaxation_times": {"r²SCAN": -0.452, "PBEsol": -0.453, "LAK": -0.444, "HSE06": -0.472}}, "transverse_magnetoresistance_at_100_T_nm_percent": {"r²SCAN": 0.027, "PBEsol": 0.027, "LAK": 0.027, "HSE06": 0.028}}, "structure_in_r²SCAN": {"conventional_cell": {"lengths_A": [7.0881, 7.0881, 6.0397], "angles_deg": [90.0, 90.0, 120.0]}, "primitive_vectors_A": [[7.0881, 0.0, 0.0], [-3.5441, 6.1385, 0.0], [0.0, 0.0, 6.0397]], "fractional_sites": [["Ba", 0.3333, 0.6667, 0.25], ["Ba", 0.6667, 0.3333, 0.75], ["Ti", 0.0, 0.0, 0.0], ["Ti", 0.0, 0.0, 0.5], ["Se", 0.832, 0.664, 0.25], ["Se", 0.336, 0.168, 0.25], ["Se", 0.832, 0.168, 0.25], ["Se", 0.168, 0.336, 0.75], ["Se", 0.664, 0.832, 0.75], ["Se", 0.168, 0.832, 0.75]]}, "notes_on_the_results": {"doubts": ["In LAK and HSE06 its Fermi surface is small, so a slight shift of its bands or slight doping could change these values greatly.", "In HSE06 the program found a gap on its coarse mesh, and warned that it may be false.", "In r²SCAN its bands' parts of the mean Hall coefficient for equal paths nearly cancel, so unequal scattering could change even its sign.", "In r²SCAN its ρλ differs 2.7-fold between directions, so a polycrystal's Hall coefficient can lie far from this mean."]}, "run_times": ["r²SCAN relaxation of the crystal, with a search for lower electronic states, in our DFT code (10 atoms): 76 s on 32 vCPUs (AMD EPYC).", "r²SCAN Fermi sheets at 295 K, with their orbits in a magnetic field, in our DFT code, in which at least one calculation stopped for want of memory: 30 s on 16 vCPUs (AMD EPYC).", "r²SCAN Fermi sheets at 295 K, with their orbits in a magnetic field, in our DFT code (10 atoms): 95 s on 16 vCPUs (Intel Xeon).", "r²SCAN Fermi sheets at 0 K, with their orbits in a magnetic field, in our DFT code, 2 runs (10 atoms): 24 to 46 s each on 16 vCPUs (AMD EPYC, Intel Xeon).", "PBEsol Fermi sheets at 295 K, with their orbits in a magnetic field, in our DFT code, in which at least one calculation stopped for want of memory: 53 s on 16 vCPUs (AMD EPYC).", "PBEsol Fermi sheets at 295 K, with their orbits in a magnetic field, in our DFT code (10 atoms): 103 s on 16 vCPUs (Intel Xeon).", "PBEsol Fermi sheets at 0 K, with their orbits in a magnetic field, in our DFT code (10 atoms): 51 s on 16 vCPUs (Intel Xeon).", "LAK Fermi sheets at 295 K, with their orbits in a magnetic field, in our DFT code, in which at least one calculation stopped for want of memory: 64 s on 16 vCPUs (Intel Xeon).", "LAK Fermi sheets at 295 K, with their orbits in a magnetic field, in our DFT code (10 atoms): 103 s on 16 vCPUs (Intel Xeon).", "LAK Fermi sheets at 0 K, with their orbits in a magnetic field, in our DFT code (10 atoms): 137 s on 16 vCPUs (Intel Xeon).", "HSE06 Fermi sheets at 295 K, with their orbits in a magnetic field, in our DFT code, in which at least one calculation stopped for want of memory: 66 s on 16 vCPUs (AMD EPYC).", "HSE06 Fermi sheets at 295 K, with their orbits in a magnetic field, in our DFT code (10 atoms): 58 s on 16 vCPUs (AMD EPYC).", "HSE06 Fermi sheets at 0 K, with their orbits in a magnetic field, in our DFT code (10 atoms): 49 s on 16 vCPUs (AMD EPYC).", "r²SCAN with spin–orbit coupling Fermi sheets at 295 K, with their orbits in a magnetic field, in our DFT code (10 atoms): 109 s on 16 vCPUs (AMD EPYC).", "r²SCAN with spin–orbit coupling Fermi sheets at 0 K, with their orbits in a magnetic field, in our DFT code (10 atoms): 47 s on 16 vCPUs (Intel Xeon).", "r²SCAN Fermi sheets at 295 K, for the sum over their triangles, in our DFT code (10 atoms): 494 s on 16 vCPUs (Intel Xeon).", "PBEsol Fermi sheets at 295 K, for the sum over their triangles, in our DFT code (10 atoms): 71 s on 16 vCPUs (Intel Xeon).", "LAK Fermi sheets at 295 K, for the sum over their triangles, in our DFT code, in which at least one calculation stopped for want of memory, 2 runs: 78 to 102 s each on 16 vCPUs (Intel Xeon).", "LAK Fermi sheets at 295 K, for the sum over their triangles, in our DFT code, 2 runs (10 atoms): 88 to 191 s each on 32 vCPUs (AMD EPYC).", "HSE06 Fermi sheets at 295 K, for the sum over their triangles, in our DFT code, in which at least one calculation stopped for want of memory: 79 s on 16 vCPUs (Intel Xeon).", "HSE06 Fermi sheets at 295 K, for the sum over their triangles, in our DFT code (10 atoms): 133 s on 32 vCPUs (AMD EPYC)."]}